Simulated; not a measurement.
{"formula": "VSbO5", "space_group": "C2/c", "property": "Seebeck coefficient against doping and temperature", "of": {"carriers": "electrons"}, "method": {"name": "Boltzmann equation at a constant relaxation time, on r²SCAN's bands with spin–orbit coupling", "program": "The DFT code and BoltzTraP2 26.3.1", "known_error": "In our only tests with gaps over 1 eV in r²SCAN, on three oxides and TiCoSb, whose gaps reach 2.2 eV, it fell short of all 14 measured coefficients, typically by a third."}, "notes": ["BoltzTraP2 interpolated the bands from 136 k-points that symmetry leaves distinct, and misses further points near the edges by about 1 meV.", "Each mass is that of one parabolic band with as many electrons and the same conductivity or Seebeck coefficient.", "The values without an axis are for grains of all orientations side by side. In so low a symmetry the axes are the conductivity's principal ones, which are found anew at each doping and temperature.", "While one sign of carrier conducts, the coefficient depends on how the relaxation time changes with energy, and not on its length. The second set of values has scattering in proportion to the density of states, which in doped crystals missed measurements by more, nearly always falling short, and sometimes had the wrong sign.", "The highest power factor is sought among the dopings of 10¹⁷ to 10²¹ per cm³ that give the coefficient the carriers' own sign, and leave the Fermi level within 0.5 eV of the gap.", "Doping only moves the Fermi level in the static crystal's bands, which is crude at 10²¹ per cm³. Phonon drag and polarons are left out, and whether the crystal can be so doped or so heated isn't calculated.", "The remaining notes are on the crystal's structure and ground state.", "In our tests on thirteen oxides of pentavalent V, the gap in r²SCAN was from 13% narrower than the measured one to 30% wider, and more often wider."], "structure": {"cell": {"a": 7.085, "b": 8.637, "c": 7.204, "beta": 113.9}, "sites": [["V", "4e", 0, 0.3366, 0.25], ["Sb", "4a", 0, 0, 0], ["O", "4e", 0, 0.9219, 0.25], ["O", "8f", 0.0769, 0.2147, 0.1091], ["O", "8f", 0.202, 0.4481, 0.406]], "relaxed_in": "r²SCAN", "starting_structure": "a calculated one, made by putting other elements into a structure from the Materials Project or the Crystallography Open Database and relaxing it with the learned potential PET-OMat"}, "values": {"net_doping_per_cm3": [1e+18, 1e+19, 1e+20, 1e+21], "seebeck_coefficient_microvolt_per_K": {"300 K": [-532, -336, -153, -41], "600 K": [-623, -425, -232, -78], "900 K": [-674, -476, -280, -106]}, "seebeck_coefficient_with_scattering_by_density_of_states_microvolt_per_K": {"300 K": [-483, -288, -116, -22], "600 K": [-573, -376, -186, -43], "900 K": [-623, -425, -231, -62]}, "seebeck_coefficient_by_axis_microvolt_per_K": {"best conducting": {"300 K": [-534, -337, -155, -43], "600 K": [-625, -427, -235, -81], "900 K": [-676, -478, -283, -107]}, "second": {"300 K": [-532, -335, -152, -39], "600 K": [-620, -422, -230, -75], "900 K": [-671, -473, -277, -104]}, "third": {"300 K": [-532, -336, -153, -41], "600 K": [-622, -425, -232, -78], "900 K": [-674, -476, -281, -107]}}, "conductivity_over_relaxation_time_1e18_per_ohm_m_s": {"300 K": [0.021, 0.21, 2.1, 19], "600 K": [0.02, 0.2, 2.0, 18], "900 K": [0.019, 0.19, 1.9, 17]}, "conductivity_over_relaxation_time_by_axis_1e18_per_ohm_m_s": {"best conducting": {"300 K": [0.025, 0.25, 2.5, 23], "600 K": [0.024, 0.24, 2.4, 23], "900 K": [0.024, 0.24, 2.3, 22]}, "second": {"300 K": [0.023, 0.23, 2.2, 20], "600 K": [0.022, 0.22, 2.2, 19], "900 K": [0.021, 0.21, 2.0, 18]}, "third": {"300 K": [0.015, 0.15, 1.5, 13], "600 K": [0.015, 0.15, 1.4, 13], "900 K": [0.014, 0.14, 1.4, 12]}}, "fermi_level_above_the_conduction_band_bottom_eV": {"300 K": [-0.1, -0.03, 0.04, 0.25], "600 K": [-0.25, -0.12, 0.01, 0.24], "900 K": [-0.42, -0.24, -0.05, 0.22]}, "conductivity_mass_in_electron_masses": {"300 K": [1.3, 1.3, 1.4, 1.5], "600 K": [1.4, 1.4, 1.4, 1.5], "900 K": [1.5, 1.5, 1.5, 1.6]}, "seebeck_mass_in_electron_masses": {"300 K": [1.4, 1.4, 1.4, 1.4], "600 K": [1.4, 1.4, 1.4, 1.4], "900 K": [1.3, 1.3, 1.3, 1.3]}, "highest_power_factor_over_relaxation_time_1e10_W_per_m_K2_s": {"300 K": 4.9, "600 K": 13, "900 K": 22}, "doping_at_that_power_factor_per_cm3": {"300 K": 1e+20, "600 K": 4e+20, "900 K": 5e+20}, "seebeck_coefficient_at_that_power_factor_microvolt_per_K": {"300 K": -133, "600 K": -139, "900 K": -154}, "gap_of_these_bands_eV": 2.37}, "ground_state": {"method": "r²SCAN", "program": "dft", "energy_above_hull_meV_per_atom": 0, "magnetic_order": "none"}, "notes_on_the_results": {"notes": ["The bands have a gap of 2.37 eV, against a gap of 2.36 eV without spin–orbit coupling.", "Within 0.3 eV of their bottom, the conduction bands have minima at the zone-boundary point k = (0, 1, 0) (one valley). Here k is in the reciprocal axes of the conventional cell. Valleys with a barrier of under 15 meV between them count as one."]}, "run_times": {"this_property": ["r²SCAN+SOC single point with band energies, 2 runs (14 atoms, 48 k-points): 19 s (bands at 72 k-points) and 21 s (bands at 88 k-points) on 16 vCPUs (AMD EPYC).", "BoltzTraP2, band interpolation and Boltzmann transport (14 atoms, 12 bands, 136 irreducible k-points): 6 s on 4 vCPUs (AMD EPYC).", "BoltzTraP2, band interpolation and search for valleys (14 atoms, 12 bands, 136 irreducible k-points): 2 s on 4 vCPUs (AMD EPYC).", "Together these used 11 vCPU-minutes."]}}